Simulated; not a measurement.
{"material": "amorphous Hf₄₆Al₃₅Zr₁₉ oxide", "family": "amorphous high-κ oxides", "design": {"base": "Hf", "second": "Al", "second_percent": 35, "third": "Zr", "third_percent": 19, "fourth": null, "fourth_percent": 0, "nitrogen": 0}, "nominal_atomic_percent": {"Al": 12.39, "Hf": 16.28, "O": 64.6, "Zr": 6.73}, "method": "One cell of this glass, which learned potentials quenched from the melt and DFT then relaxed. One cell's values scatter about the glass's. Springs kept the hot anions from pairing. So fast a quench leaves more disorder than a real glass has, and the composition may really crystallise or unmix. VASP then calculated the cells in r²SCAN+rVV10 at one k-point, without spin. A cell counts as relaxed if no force is over 0.15 eV/Å. A learned potential proposes how the ions follow a strain or a field, and directions in which it slides are pinned. That can leave one cell's modulus a fifth too high. The moduli are Voigt's averages, an upper bound. Neighbours are counted within 1.32 times the cation's usual distance to its three nearest anions, and their means are over the cations. The mean bond length averages each kind of bond's median. The formation energy is from the elements' crystals and molecules, whose runs had their own cutoff and k-meshes, with no correction. The electrons' responses are plain r²SCAN's. The spectrum is of independent electrons on a finer mesh, with the empty bands raised by HSE06's shift. Tauc's line is fitted where α is 30,000 to 200,000 per cm, and no gap is given where it ends well below the cells' lowest transitions. The index is at 633 nm, from ε∞ in a finite field, with that spectrum's dispersion.", "check_against_measurements": {"summary": "Against measurements on dense films and bulk glasses of oxides and oxynitrides, this method's mean error, and its root-mean-square error in a change, were: density 1% low and 5% (45 cases); Young's modulus 18% low and 21% (29 cases); index 1% high and 3% (34 cases); dielectric constant κ 3% low and 37% (76 cases); Tauc gap 13% low and 23% (31 cases, and 1 with no value). Over amorphous materials of all sorts, they were 1% high and 2% for 50 bond lengths, and 1% high and 13% for 53 coordination numbers. No formation energy or thermal conductivity was compared.", "properties": {"density": {"bar": "met", "least_change_taken_as_resolved": "12%"}, "Young's modulus": {"bar": "missed, with an error in a change of 21% (23% among films), against a bar of 11% and 64% for predicting no change", "least_change_taken_as_resolved": "26%"}, "refractive index": {"bar": "missed, with an error in a change of 4.1% among films, against a bar of 3.5% and 19% for predicting no change", "least_change_taken_as_resolved": "7%"}, "dielectric constant κ": {"bar": "missed, with an error in a change of 37% (45% among films), against a bar of 15% and 90% for predicting no change", "least_change_taken_as_resolved": "57%"}, "Tauc gap": {"bar": "missed, with an error in a change of 23%, against a bar of 9% and 39% for predicting no change", "least_change_taken_as_resolved": "26%"}, "mean bond length": {"bar": "missed, with an error in a change of 2.7% among films, against a bar of 2% and 22% for predicting no change", "least_change_taken_as_resolved": "4%"}, "mean coordination number": {"bar": "missed, with an error in a change of 13% (15% among films), against a bar of 10% and 69% for predicting no change", "least_change_taken_as_resolved": "17%"}}}, "atoms_in_the_cell": {"Al": 12, "Hf": 16, "O": 62, "Zr": 6}, "density_g_per_cm3": 6.816, "youngs_modulus_gpa": 132.088, "mean_coordination": 5.676, "mean_bond_length_angstrom": 2.023, "formation_energy_ev_per_atom": -3.56, "bulk_modulus_gpa": 113.125, "shear_modulus_gpa": 50.593, "failures": [], "structure_from_the_learned_potential": {"cubic_cell_side_angstrom": 10.49, "positions_angstrom": {"Al": [[1.853, 5.927, 2.108], [0.027, 9.35, 7.658], [0.581, 5.824, 4.884], [4.775, 8.187, 5.051], [0.613, 8.55, 3.037], [0.47, 4.597, 9.975], [3.195, 3.927, 8.954], [8.14, 5.825, 6.544], [6.75, 8.857, 0.923], [5.619, 3.729, 0.845], [3.289, 5.664, 5.048], [1.882, 8.636, 5.393]], "Hf": [[2.358, 6.699, 7.924], [2.284, 1.504, 7.484], [3.43, 1.777, 0.517], [2.605, 0.541, 3.734], [2.255, 8.504, 0.422], [4.897, 2.807, 3.676], [4.865, 6.427, 2.097], [9.277, 2.863, 7.455], [7.34, 1.036, 2.281], [4.932, 0.502, 5.927], [8.184, 4.238, 3.991], [9.945, 0.974, 5.035], [7.576, 9.157, 7.194], [9.801, 7.759, 10.411], [5.352, 6.739, 9.284], [7.068, 1.478, 9.483]], "O": [[3.682, 10.44, 7.499], [3.245, 6.175, 3.348], [9.419, 5.497, 5.201], [1.191, 7.454, 9.446], [3.024, 1.399, 5.548], [9.395, 8.52, 3.299], [0.932, 0.129, 8.466], [8.555, 1.038, 0.663], [9.353, 3.468, 2.568], [1.356, 4.569, 1.002], [3.749, 3.046, 7.508], [6.955, 4.824, 5.661], [6.181, 8.356, 8.449], [9.186, 8.536, 8.541], [0.744, 7.328, 1.652], [8.845, 1.137, 8.534], [1.131, 7.435, 4.363], [1.296, 8.28, 6.983], [6.533, 10.199, 10.349], [8.044, 7.788, 0.667], [0.92, 1.8, 3.92], [1.104, 4.912, 3.48], [4.937, 1.438, 9.51], [6.897, 9.546, 2.519], [5.318, 7.899, 0.628], [5.159, 4.479, 2.393], [6.13, 5.451, 0.176], [2.084, 9.431, 2.396], [5.506, 7.523, 3.629], [5.373, 1.996, 1.552], [8.839, 2.701, 5.499], [0.286, 9.525, 0.328], [7.646, 6.017, 3.146], [3.894, 7.037, 6.039], [6.375, 0.309, 7.643], [7.177, 3.19, 0.155], [3.136, 6.703, 0.992], [7.896, 7.517, 5.983], [9.122, 4.878, 7.714], [0.96, 9.954, 4.667], [3.071, 2.299, 2.6], [1.833, 5.582, 6.102], [3.627, 7.983, 9.037], [9.355, 10.0, 6.422], [9.962, 3.194, 9.537], [9.586, 5.709, 10.223], [3.445, 9.334, 4.929], [4.139, 5.436, 8.276], [0.504, 2.071, 6.728], [1.716, 4.945, 8.792], [3.342, 10.215, 0.11], [6.835, 5.83, 8.115], [6.903, 2.764, 3.394], [4.317, 4.281, 5.072], [5.726, 2.3, 5.713], [1.177, 1.66, 1.029], [8.675, 0.689, 3.634], [2.24, 2.346, 9.35], [4.763, 0.743, 3.847], [6.084, 9.257, 5.603], [4.05, 3.718, 0.003], [7.148, 3.15, 8.092]], "Zr": [[7.912, 4.741, 9.523], [10.379, 0.981, 10.14], [0.758, 3.13, 2.434], [7.697, 7.861, 3.835], [5.521, 3.947, 6.825], [4.801, 9.898, 9.106]]}}, "structure_relaxed_by_dft": {"cubic_cell_side_angstrom": 10.476, "positions_angstrom": {"Al": [[1.885, 5.904, 2.091], [0.036, 9.324, 7.657], [0.573, 5.816, 4.868], [4.776, 8.19, 5.051], [0.625, 8.534, 3.017], [0.486, 4.56, 9.96], [3.195, 3.924, 8.931], [8.123, 5.828, 6.536], [6.745, 8.833, 0.9], [5.606, 3.731, 0.854], [3.27, 5.675, 5.029], [1.897, 8.614, 5.378]], "Hf": [[2.351, 6.696, 7.9], [2.28, 1.498, 7.468], [3.418, 1.779, 0.506], [2.616, 0.528, 3.72], [2.28, 8.476, 0.414], [4.874, 2.824, 3.696], [4.888, 6.418, 2.09], [9.244, 2.855, 7.456], [7.278, 1.015, 2.311], [4.941, 0.526, 5.93], [8.167, 4.225, 3.987], [9.935, 0.97, 5.033], [7.575, 9.163, 7.203], [9.796, 7.737, 10.413], [5.34, 6.736, 9.281], [7.042, 1.492, 9.49]], "O": [[3.669, 10.424, 7.482], [3.259, 6.181, 3.327], [9.393, 5.515, 5.18], [1.183, 7.478, 9.418], [3.03, 1.41, 5.528], [9.391, 8.489, 3.249], [0.935, 0.118, 8.473], [8.514, 1.048, 0.699], [9.354, 3.471, 2.571], [1.378, 4.542, 0.996], [3.751, 3.031, 7.489], [6.941, 4.827, 5.651], [6.183, 8.348, 8.449], [9.181, 8.521, 8.544], [0.771, 7.299, 1.636], [8.815, 1.115, 8.539], [1.142, 7.418, 4.345], [1.293, 8.267, 6.962], [6.514, 10.191, 10.342], [7.979, 7.716, 0.562], [0.921, 1.77, 3.904], [1.138, 4.896, 3.483], [4.921, 1.442, 9.487], [6.911, 9.481, 2.506], [5.28, 7.921, 0.631], [5.126, 4.459, 2.4], [6.091, 5.46, 0.21], [2.101, 9.406, 2.382], [5.509, 7.498, 3.65], [5.369, 1.991, 1.538], [8.837, 2.717, 5.489], [0.266, 9.506, 0.37], [7.612, 6.003, 3.117], [3.848, 7.059, 6.031], [6.362, 0.321, 7.643], [7.165, 3.216, 0.16], [3.155, 6.664, 0.96], [7.885, 7.52, 5.99], [9.103, 4.877, 7.702], [0.965, 9.929, 4.652], [3.07, 2.288, 2.593], [1.82, 5.574, 6.093], [3.625, 7.967, 9.017], [9.357, 9.986, 6.421], [9.94, 3.18, 9.516], [9.608, 5.687, 10.216], [3.449, 9.334, 4.914], [4.144, 5.424, 8.245], [0.487, 2.038, 6.722], [1.721, 4.951, 8.779], [3.327, 10.211, 0.093], [6.821, 5.825, 8.109], [6.879, 2.771, 3.396], [4.312, 4.304, 5.08], [5.722, 2.32, 5.713], [1.17, 1.662, 1.012], [8.596, 0.674, 3.687], [2.235, 2.365, 9.323], [4.795, 0.746, 3.839], [6.078, 9.256, 5.613], [4.055, 3.71, 10.463], [7.144, 3.157, 8.098]], "Zr": [[7.91, 4.764, 9.53], [10.334, 0.951, 10.146], [0.774, 3.119, 2.437], [7.693, 7.844, 3.832], [5.513, 3.975, 6.838], [4.793, 9.886, 9.093]]}}, "run_times": ["melt and quench on the learned potential PET-MAD-S 1.6 (with VASP's single points, to correct its pressure), 6 runs (96 to 99 atoms): 6,308 to 9,882 s each on 4 vCPUs (AMD EPYC).", "r²SCAN+rVV10 relaxation in VASP, 6 runs (96 to 99 atoms): 237 to 405 s each on 16 vCPUs (AMD EPYC, Intel Xeon).", "r²SCAN response to a field in VASP, 4 runs (96 to 99 atoms): 937 to 2,702 s each on 16 vCPUs (AMD EPYC, Intel Xeon).", "r²SCAN+rVV10 force constants in VASP, 4 runs (96 to 99 atoms): 462 to 697 s each on 16 vCPUs (AMD EPYC, Intel Xeon).", "r²SCAN+rVV10 elastic constants in VASP, 5 runs (96 to 99 atoms): 731 to 1,591 s each on 16 vCPUs (AMD EPYC, Intel Xeon).", "HSE06 levels in VASP, 4 runs (96 to 99 atoms): 144 to 219 s each on 16 vCPUs (AMD EPYC, Intel Xeon).", "r²SCAN optical spectrum in VASP, 4 runs (96 to 99 atoms): 452 to 960 s each on 16 vCPUs (AMD EPYC).", "r²SCAN+rVV10 elastic constants in VASP, with no result: 1,300 s on 16 vCPUs (AMD EPYC)."]}